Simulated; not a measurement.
{"film": "amorphous InGaZnO₄ (cooled at 270 K/ps)", "defect": "an oxygen vacancy", "method": "Plane-wave PAW DFT in VASP 6.6.1, with the potentials In_d, Ga_d_GW, Zn, O and H, at 450 eV, in a periodic amorphous cell of about 72 metal atoms, made self-consistent at the one k-point (¼, ¼, ¼). Each run begins with a rough one in PBEsol, which in a charged cell gives a BRMIX warning, as it starts from neutral atoms. Every run is a single point at a structure that r²SCAN relaxed in our DFT code, in a cell that a learned potential had quenched. A defect's structure is a minimum from a search about one site. It needn't be the lowest there, nor its charge the stable one. The cell has one defect for about 100 O, and a uniform background cancels any charge. Its O are matched to the perfect film's by the least movement, which also names any vacant site, and a distance from the defect is from the nearest of that site and its H. r²SCAN and LAK are meta-GGAs, and HSE06 is a screened hybrid. A quadrupole coupling, as NMR sees it, is C_Q = eQV_zz/h, where V_zz is the largest principal value in size of the electric field gradient at the nucleus, with the atoms at rest and no spin. η is that tensor's asymmetry, from 0 to 1, and near 1 the sign of C_Q means little. Q is 2.85783 for ²H, −25.58 for ¹⁷O, 772 for ¹¹⁵In, 107 for ⁷¹Ga and 122 for ⁶⁷Zn, in mb (Pyykkö, Mol. Phys. 116, 1328, 2018), the last good to 8%. The cores are frozen, so their polarisation is left out. The atoms described are any H, any hydroxyl's O, the nearest metal to any H on metal and, where electrons are trapped, the nearby metal or pair of metals whose spheres gain most s electrons in r²SCAN. Beside an H, those must also match the metals that hold the electrons in our DFT code. If that leaves no O or no metal, the most changed one is added, which is that within 4 Å whose 1s level the defect moves most, up or down. In, Ga and Zn count as bonded to O within 2.65, 2.35 and 2.5 Å, and to H within 2.45, 2.2 and 2.25, and H to O within 1.3.", "film's_making": "The film is modelled by 8 cubic, periodic and stoichiometric cells of 168 atoms, with no surface and no hydrogen of their own. A learned potential cooled each from a melt, at 270 K/ps from 1,900 to 700 K, at no pressure. r²SCAN relaxed the cells to zero pressure, though a cube keeps a shear stress of about 1 GPa, and aged them: it put a vacancy (neutral, and +2) or a proton at each O, or a hydride beside each metal atom, relaxed, undid that and relaxed again, and kept any form that was over 0.04 eV lower with no O–O or metal–metal bond. A wider search can still find lower ones. A sputtered or ALD film isn't made so, and its structure may differ.", "known_errors": "Against PySCF's r²SCAN with all electrons in 11 small molecules, the gradients at In, Ga and Zn were on average 10 to 12% too small with the usual potentials, and 2 to 4% with semicore ones, which free the next s and p shells. With either they were about 4% too small at O, and 3% too large at H. In four cells of amorphous InGaZnO₄, semicore potentials raised In's by 10%, Ga's by 9% and Zn's by 4%. No value here is corrected for that. In five defects' cells with the usual potentials, a cutoff of 600 eV or four k-points moved an element's in r²SCAN by under 1% on average. No larger cell was tried, and no second code has repeated a film.", "lab_check": "Against seven measured couplings of Zn, Ga and O in crystalline oxides and hydroxides, r²SCAN's median miss was 20%, which misses our bar of 15%, LAK's 20% and HSE06's 18%. r²SCAN's were 20 to 26% too small at three Ga, 43% at the one Zn, and up to 17% too large at three O. With semicore potentials, which we tried afterwards, its median miss was 18%. We found none at In or H, or in a film.", "series": "Quadrupole couplings: oxygen vacancies in amorphous InGaZnO₄ (cooled at 270 K/ps)", "cell": {"name": "cell 8, site 156", "atoms_with_no_defect": "In24 Ga24 Zn24 O96", "side_Å": 12.96, "film's_density_g/cm³": 5.75}, "charge": "+2", "metals_about_the_vacant_site_in_the_perfect_film": "InGaZn2", "atoms_within_4_Å_of_the_defect_or_described_below,_by_their_numbers_in_this_cell,_xyz_in_Å": "the vacant site: 0.00 0.00 0.00; O 140: 1.49 0.60 1.21; Ga 37: 1.83 -1.14 0.50; In 16: 0.91 0.45 -2.16; O 73: 1.49 -1.38 -1.30; O 165: -1.30 -0.37 2.34; Zn 67: 0.20 1.15 2.48; Zn 50: -2.66 -0.43 0.95; O 130: -1.02 0.71 -2.65; O 123: 0.95 -2.27 1.59; O 103: 2.65 1.28 -1.20; O 119: -2.88 1.37 0.14; Ga 35: 2.71 1.85 0.52; O 155: -3.02 -1.32 -0.75; Ga 31: -0.54 -2.13 2.59; Zn 55: -2.84 0.70 -1.86; O 127: -1.03 2.57 2.31; Ga 24: -2.01 2.89 0.80; O 111: 0.73 2.78 -2.59; O 84: 3.65 -1.12 0.64; In 14: -2.07 -2.45 -2.28; O 82: -0.48 -1.91 -3.48", "about_this_form": ["The perfect film here is a lower form of the cell, to which the search for this defect led."], "nuclei": [{"nucleus": "¹⁷O of atom 73", "is": "the most changed O within 4 Å", "neighbours_(and_how_many_O_each_metal_has)": "Ga at 1.85 Å (4 O), In at 2.11 Å (5 O), In at 2.13 Å (5 O)", "from_the_defect_Å": 2.42, "in_the_perfect_film": "Ga at 1.88 Å (5 O), In at 2.01 Å (5 O), In at 2.09 Å (6 O)", "moved_from_there_Å": 0.35, "in_the_perfect_film_in_r²SCAN": {"C_Q_MHz": 5.98, "η": 0.73}, "C_Q_MHz": {"r²SCAN": 6.55, "LAK": 6.2, "HSE06": 6.75}, "η": {"r²SCAN": 0.37, "LAK": 0.38, "HSE06": 0.37}}, {"nucleus": "¹¹⁵In of atom 16", "is": "the most changed metal within 4 Å", "neighbours": "O at 2.01, 2.11, 2.15, 2.19 and 2.37 Å; nearest metal Ga at 3.00 Å", "from_the_defect_Å": 2.38, "in_the_perfect_film": "O at 2.05, 2.09, 2.18, 2.30, 2.33 and 2.43 Å; nearest metal Ga at 2.95 Å", "moved_from_there_Å": 0.59, "in_the_perfect_film_in_r²SCAN": {"C_Q_MHz": -334, "η": 0.5}, "C_Q_MHz": {"r²SCAN": 370, "LAK": 363, "HSE06": 389}, "η": {"r²SCAN": 0.98, "LAK": 0.99, "HSE06": 0.99}}], "other_atoms_within_4_Å": {"columns": "the atom (and its neighbours), its distance from the defect in Å, C_Q in MHz in the perfect film in r²SCAN, the same here in r²SCAN, LAK and HSE06, and η here in r²SCAN", "rows": ["O 140 (Ga2Zn, was Ga3Zn) 2.01 2.45 4.82 4.42 5.05 0.26", "Ga 37 (4 O, was 5 O) 2.21 11.7 17.2 17.2 17.6 0.77", "O 165 (Ga2Zn2) 2.70 -2.70 2.30 2.23 2.36 0.81", "Zn 67 (4 O) 2.74 -31.7 -30.3 -30.5 -31.6 0.81", "Zn 50 (4 O) 2.86 -20.4 23.6 24.1 23.9 0.49", "O 130 (In2GaZn) 2.93 2.96 -4.24 4.05 -4.46 0.97", "O 123 (Ga2Zn) 2.93 5.11 5.42 5.00 5.65 0.83", "O 103 (InGa2) 3.18 4.59 5.26 4.94 5.47 0.32", "O 119 (GaZn3) 3.20 -2.65 -3.19 -2.97 -3.36 0.20", "Ga 35 (4 O) 3.32 15.7 10.8 10.7 11.2 0.84", "O 155 (In2Zn2, was In2Zn) 3.38 4.47 3.22 3.02 3.41 0.26", "Ga 31 (4 O) 3.40 17.7 19.4 19.5 20.0 0.33", "Zn 55 (6 O, was 4 O) 3.46 23.5 -18.9 -19.5 -19.4 0.35", "O 127 (GaZn2) 3.60 4.90 5.15 4.73 5.32 0.10", "Ga 24 (4 O) 3.61 5.9 7.4 7.5 7.7 0.45", "O 111 (In2GaZn, was InGaZn) 3.87 5.28 -2.75 -2.58 -2.89 0.60", "O 84 (Ga2Zn) 3.87 3.83 4.44 4.22 4.58 0.33", "In 14 (5 O) 3.93 206 218 214 230 0.36", "O 82 (In3) 4.00 5.22 3.81 3.52 4.05 0.18"]}, "run_times": ["r²SCAN ground state, with core levels and field gradients, in VASP, 2 runs (167 to 168 atoms): 636 to 674 s each on 16 vCPUs (AMD EPYC, Intel Xeon).", "LAK ground state, with core levels and field gradients, in VASP (167 atoms): 756 s on 16 vCPUs (Intel Xeon).", "HSE06 ground state, with core levels and field gradients, in VASP (167 atoms): 3,875 s on 16 vCPUs (AMD EPYC)."]}